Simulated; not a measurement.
{"formula": "Y2(CN2)3", "space_group": "C2/m", "property": "point defect", "of": {"defect": "P on N's site", "site": ["N", "4i", 0.0118, 0, 0.2354]}, "method": {"name": "HSE06 supercell at one k-point, with the atoms held where r²SCAN left them after a search in PBEsol, and corrected for its size", "program": "VASP 6.6.1, with our DFT code for the band gap and the permittivities, and pydefect 0.10.1 for the correction", "known_error": "This sort of defect wasn't checked systematically, but donors' levels deeper than 0.1 eV were 0.3 eV from measured ones on average, and anion vacancies' 0.5 eV; it binds localised holes less deeply than our study in r²SCAN, by up to 2 eV in the widest gaps."}, "notes": ["VASP then ran HSE06 on six of the defect's structures and on the perfect cell, with the atoms held. Those are the states that were stable in r²SCAN or might become so, and the hybrid hasn't tested any other charge. The valence-band top is the perfect cell's highest level, moved by r²SCAN's step from its k-point to the true top, and the gap of 3.6 eV is HSE06's by our DFT code.", "No charge more positive than +4 was calculated, though it may reach one, so a level may be missing. An electron that might trap itself beside it wasn't sought. Only the nearest neighbours are listed, so longer bonds may be left out.", "The remaining notes are on the crystal's structure and ground state.", "The gap in r²SCAN is typically 20 to 30% too narrow, by our tests."], "caution": "Some of these results are doubtful; see the notes after them.", "values": {"host_band_gap_eV": 3.57, "stable_charges": [4, 2, 0], "further_charges_may_be_stable": true, "transition_levels": [{"charges": "+4/+2", "above_valence_band_eV": 0.38, "below_conduction_band_eV": 3.19}, {"charges": "+2/0", "above_valence_band_eV": 1.25, "below_conduction_band_eV": 2.32}]}, "structure": {"cell": {"a": 14.299, "b": 3.779, "c": 5.22, "beta": 95.95}, "sites": [["Y", "4i", 0.1342, 0, 0.5704], ["C", "2a", 0, 0, 0], ["C", "4i", 0.3284, 0, 0.9057], ["N", "4i", 0.0118, 0, 0.2354], ["N", "4i", 0.31, 0, 0.6682], ["N", "4i", 0.3434, 0, 0.1377]], "relaxed_in": "r²SCAN", "starting_structure": "a calculated one from the Materials Cloud three-dimensional crystals database, as copied in the data set Massive Atomic Diversity"}, "ground_state": {"method": "r²SCAN", "program": "our DFT code", "energy_above_hull_meV_per_atom": 0, "magnetic_order": "none"}, "notes_on_the_results": {"notes": ["Charges from +4 to −2 were calculated, in a supercell of 66 atoms whose images lie 10.1 Å apart. There, at one mean-value k-point, away from Γ, VASP relaxed 20 defect structures with PBEsol, and then, with r²SCAN, the best at each charge that the defect held. A relaxation stops, often at its first step in the second functional, once it is predicted to gain under 4 meV more in the first or 8 meV in the second, and that gain is counted. One that runs out of steps may have up to 50 meV left. The size correction (after Kumagai and Oba) uses a static permittivity of 7.9 to 15.9 by axis. Of three sites it is on the one that is lowest at a charge of 0, by 0.04 and 0.15 eV in PBEsol. Its other charges were started only there, and on another site its levels may differ.", "As the Fermi level rises through the gap, the defect's charge goes from +4 to +2, then 0. (+4/+2) lies 0.38 eV above the valence-band top and 3.19 eV below the conduction-band bottom. It takes more than one electron at once (negative U), and there the charge +3 lies 0.57 eV higher. (+2/0) lies 1.25 eV above the valence-band top and 2.32 eV below the conduction-band bottom. It takes more than one electron at once (negative U), and there the charge +1 lies 0.27 eV higher. No negative state was found to be stable in the gap.", "Counting from the valence-band top, the study from r²SCAN's energies, in the same gap, has (+4/+2) at 0.19 eV; (+2/+1) unsettled at 1.05 eV; (+1/0) at 1.16 eV. That study's energy at a charge of +1 isn't plain r²SCAN's, whose self-interaction tends to spread a carrier. The trapped hole's energy is taken from its orbital, as calculated in the same structure without that carrier.", "At a charge of 0, it has 1 C at 1.62 Å, where N had 1 C at 1.22 Å, and lies 0.7 Å off the site. At a charge of +2, it has 1 C at 1.69 Å and 1 N at 1.77 Å, where N had 1 C at 1.22 Å, and lies 1.2 Å off the site, and one N atom has moved 0.8 Å towards the defect's site. At a charge of +4, it has 2 N at 1.71 to 1.75 Å and 1 C at 1.84 Å, where N had 1 C at 1.22 Å, and lies 1.6 Å off the site, and one C atom has moved 1.4 Å away from the defect's site.", "At a charge of +2, HSE06 leaves a force of 1.0 eV/Å, net of any in the perfect cell, on an atom, so that state might gain up to some tenths of an eV by relaxing. With self-interaction taken out, the study in r²SCAN traps a hole 1.16 eV from the valence-band top, at a charge of +1. Methods can differ by half an eV or more on such a carrier, even on one structure.", "In the study in r²SCAN, the last hole at a charge of +4 is bound hardly more deeply, if at all, than one that traps itself in the perfect crystal, which gains 0.38 eV with its self-interaction avoided. So it may belong or pass to the host, and that charge may not be stable. HSE06 often makes so wide a gap too narrow, by a few tenths of an eV or, in the widest, by over 2 eV, so levels may lie further from one edge or both than is given, and one just inside the true gap may be missed."]}, "run_times": {"this_property": ["Our DFT code, r²SCAN single point (11 atoms, 72 k-points): 6 s on 4 vCPUs (Intel Xeon).", "Our DFT code, HSE06 single point with band energies (11 atoms, 72 k-points, bands at 3 k-points): 37 s on 16 vCPUs (AMD EPYC).", "Our DFT code, r²SCAN single point with band energies (11 atoms, 162 k-points, bands at 4 k-points): 8 s on 4 vCPUs (AMD EPYC).", "Our DFT code, r²SCAN DFPT Γ-point phonons, permittivity and Born charges with their ground state (11 atoms, 135 k-points, further k-points of its own for the field's response): 19 s on 16 vCPUs (AMD EPYC).", "pydefect, finite-size charge corrections, 31 runs: 2 to 4 s each on 4 vCPUs, summing to 70 s.", "Its runs, timed or not, include those on the perfect crystal, and the semilocal search for the defect's structures."]}}